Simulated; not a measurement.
{"formula": "K2CdVCl6", "space_group": "Fm-3m", "property": "magnetic ground state among collinear orders", "method": {"name": "r²SCAN+U+rVV10 (U = 1 eV on V)", "program": "dft", "known_error": "On oxides and halides with a U in our tests, it told rightly whether a magnet has a net moment or is an antiferromagnet in 158 of 184, missed measured ordered moments by 0.3 μB on average, and gave an order to 10 of 11 that really have none. Its competing phases and elements may have used any of our builds. Put on one zero, their energies agreed within 0.13 meV per atom in nine of ten, but about one magnetic run in fifty ended in another state."}, "notes": ["The moments are spins alone, and a site's is that within a sphere whose radius is about 0.4 of its atom's shortest bond.", "In our tests on five chlorides and bromides, the gap in r²SCAN with a U was up to 1.5 eV too narrow."], "caution": "Some of these results are doubtful; see the notes after them.", "values": {"magnetic_order": "antiferromagnetic", "kind_of_order_is_decided_in_this_method": true, "net_moment_μB_per_formula_unit": 0.0, "site_moments_μB": {"V": [2.49, -2.49]}, "list_of_orders": [{"order": "the ground state's order (spins opposed in 2/3 of the V–V pairs at 7.14 Å)", "energy_meV_per_magnetic_atom": -1.5}, {"order": "spins opposed in half of the V–V pairs at 7.14 Å", "energy_meV_per_magnetic_atom": -1.2}, {"order": "parallel spins", "energy_meV_per_magnetic_atom": 0}, {"order": "no moments", "energy_meV_per_magnetic_atom": 3409}]}, "structure": {"cell": {"a": 10.097}, "sites": [["K", "8c", 0.25, 0.25, 0.25], ["Cd", "4a", 0, 0, 0], ["V", "4b", 0.5, 0.5, 0.5], ["Cl", "24e", 0.2552, 0, 0]], "relaxed_in": "r²SCAN+U+rVV10 (U = 1 eV on V)", "starting_structure": "a calculated one from the Open Quantum Materials Database"}, "ground_state": {"method": "r²SCAN+U+rVV10", "program": "dft", "energy_above_hull_meV_per_atom": 58}, "notes_on_the_results": {"notes": ["By their coarse meshes of k-points, the list's energies can be several meV off.", "Spins are opposed in 2/3 of the V–V pairs at 7.14 Å and in none at 10.10 Å. The spins form alternating (100) layers, 5.0 Å apart. With its spins parallel, the net moment is 3.00 μB per formula unit, which counts the spin outside the spheres too. The spins lie 7.1 Å or more apart and hardly couple, so they would be paramagnetic at all but the lowest temperatures.", "This is the lowest state found from four collinear starts. The list's distances and energies, per V, are from rougher runs with fewer k-points, on the structure relaxed from parallel spins. With the full k-points, and relaxed only where that promised a gain, this state lies 1.5 meV per V below parallel spins. Relaxing this order promised next to no gain, so its structure is the one to which the parallel start relaxed. In the list, the state at +3409 is a metal."]}}